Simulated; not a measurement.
{"formula": "KGaAs2O7", "space_group": "P-1", "property": "large polarons", "method": {"name": "r²SCAN, by Fröhlich's model and Feynman's solution of it, from the band masses, the Born charges and the vibrations at Γ", "program": "dft", "known_error": "In our tests on six simple semiconductors and halides, the electrons' coupling lay within 20% of the value that follows from measurements in five (listed by Devreese, arXiv:cond-mat/0004497) and was half of it in CuCl (whose measured phonon we took from memory), and holes, edges of d or f bands and compounds of Pb, Bi or Po weren't tested."}, "notes": ["The remaining notes are on the crystal's structure and ground state.", "The gap in r²SCAN is typically 20 to 30% too narrow, by our tests."], "structure": {"cell": {"a": 6.293, "b": 6.381, "c": 8.195, "alpha": 96.24, "beta": 104.06, "gamma": 103.8}, "sites": [["K", "1a", 0, 0, 0], ["K", "1b", 0, 0, 0.5], ["Ga", "2i", 0.3757, 0.6926, 0.2242], ["As", "2i", 0.1735, 0.4652, 0.8096], ["As", "2i", 0.4829, 0.2457, 0.3343], ["O", "2i", 0.0913, 0.6964, 0.2807], ["O", "2i", 0.208, 0.6513, 0.9788], ["O", "2i", 0.2318, 0.6157, 0.6477], ["O", "2i", 0.3112, 0.3767, 0.2225], ["O", "2i", 0.334, 0.2895, 0.83], ["O", "2i", 0.4272, 0.0025, 0.213], ["O", "2i", 0.4476, 0.2363, 0.5286]], "relaxed_in": "r²SCAN", "starting_structure": "a measured one from the Crystallography Open Database"}, "values": {"electron_frohlich_coupling": null, "electron_polaron_binding_meV": null, "electron_polaron_mass_m_e": null, "hole_frohlich_coupling": null, "hole_polaron_binding_meV": null, "hole_polaron_mass_m_e": null, "mean_longitudinal_polar_phonon_meV": null}, "ground_state": {"method": "r²SCAN", "program": "dft", "energy_above_hull_meV_per_atom": 0, "magnetic_order": "none"}, "notes_on_the_results": {"notes": ["A vibration at Γ is too near zero to tell whether the crystal would distort. It lies at 16i cm⁻¹, and its kinetic energy is 93% K. The model can't be solved with that vibration. ε∞, which doesn't depend on the vibrations, is 2.92."]}, "run_times": {"this_property": ["r²SCAN DFPT Γ-point phonons, permittivity and Born charges with their ground state (22 atoms, 40 k-points, further k-points of its own for the field's response): 83 s on 16 vCPUs (Intel Xeon).", "r²SCAN single point with band energies, 4 runs (22 atoms, 40 k-points): from 9 s (bands at 15 k-points) to 44 s (bands at 189 k-points) on 16 vCPUs (Intel Xeon), summing to 94 s.", "Together these used 47 vCPU-minutes."]}}